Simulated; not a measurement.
{"formula": "Ti3CrB4", "space_group": "Pm", "property": "orbital make-up of the electronic states", "method": {"name": "r²SCAN, with Löwdin's projections of the states", "program": "our DFT code", "known_error": "In our tests on 61 crystals, our DFT code and VASP agreed within 0.05 eV on a centre and 1 point on a share nine times in ten, but another choice of orbitals often changes a share by 10 to 60% of itself, and typically moves a centre by 0.1 eV, or by 0.3 for an early metal's d and 0.7 for a metal's p."}, "notes": ["Our DFT code projects the states on free atoms' orbitals, made orthogonal by Löwdin's method, and our own script averages over energy, so counts and shares are approximate.", "A shell's centre is the mean energy of the middle 80% of its filled states, over all its element's atoms, and its marks are the means around their 10% and 90% points. Its count includes its share of the bonds, so a formally empty shell has one too.", "Energies are from the Fermi level, and states are counted down to −17 eV. A shell may have gaps between its marks, so its centre is a mean and needn't be a level. Weight in a distant band can pull a mark far out, and the centre too.", "Densities of states are of both spins, and are converged to about 5%, except beside narrow peaks and in dips. Those at the Fermi level are averaged over about 0.1 eV, so beside a steep edge they take in its tail.", "The rest of the states lies in shells that aren't named, such as most elements' outer s, or in no orbital, as between the atoms. Most metals' empty p shells aren't projected on, so their neighbours' counts and shares take in part of that weight.", "The remaining notes are on the crystal's structure and ground state.", "r²SCAN puts the magnetic metals Cr, Fe and Co too low in energy beside many of their compounds, so one that has been made can seem unstable, most of all where that element is among its competing phases.", "r²SCAN can give a metal moments that are too large, or that the real one lacks, and can choose the wrong order."], "caution": "The crystal's structure or ground state is in some doubt; see the notes after the results.", "values": {"filled_shells": {"Ti 3d": {"electrons_per_atom": 2.8, "centre_eV": -2.04, "lower_mark_eV": -5.8, "upper_mark_eV": -0.4}, "Cr 3d": {"electrons_per_atom": 5.1, "centre_eV": -2.0, "lower_mark_eV": -5.1, "upper_mark_eV": -0.5}, "B 2p": {"electrons_per_atom": 2.6, "centre_eV": -3.8, "lower_mark_eV": -8.1, "upper_mark_eV": -1.6}}, "states_at_the_fermi_level_per_eV_per_atom": 0.38, "mean_states_per_eV_per_atom_in_ranges_from_the_fermi_level": {"−1.5 to 0 eV": 0.56, "−0.3 to 0 eV": 0.4, "0 to 0.3 eV": 0.36, "0 to 1.5 eV": 0.42}, "shares_at_the_fermi_level_percent": {"Ti 3d": 59, "Cr 3d": 29, "B 2p": 8, "the rest": 3}, "states_at_the_fermi_level_per_eV_per_atom_of_its_element": {"Ti 3d": 0.59, "Cr 3d": 0.88, "B 2p": 0.063}}, "structure": {"cell": {"a": 4.464, "b": 3.006, "c": 5.926, "beta": 91.2}, "sites": [["Ti", "1a", 0, 0, 0], ["Ti", "1a", 0.2567, 0, 0.4888], ["Ti", "1b", 0.5048, 0.5, 0.8437], ["Cr", "1b", 0.7552, 0.5, 0.3492], ["B", "1a", 0.491, 0, 0.1443], ["B", "1a", 0.7731, 0, 0.629], ["B", "1b", 0.2897, 0.5, 0.2002], ["B", "1b", 0.9773, 0.5, 0.692]], "relaxed_in": "r²SCAN", "starting_structure": "a guess, made by putting other elements into another crystal's structure, and relaxing or resizing it with learned potentials"}, "ground_state": {"method": "r²SCAN", "program": "our DFT code", "energy_above_hull_meV_per_atom": 73, "magnetic_order": "ferromagnetic", "kind_of_order_is_decided_in_this_method": false}, "notes_on_the_results": {"notes": ["Within 1.5 eV of the Fermi level the density of states, per eV and atom and averaged over about 0.1 eV, is highest (0.77) at +1.40 eV. Within 1.5 eV of the Fermi level it is lowest (0.26) at +0.70 eV.", "The remaining notes are on the crystal's structure and ground state.", "The magnetic order is undecided, since the lowest states are too close to rank with confidence."]}, "run_times": {"this_property": ["Our DFT code, r²SCAN single point with density of states (8 atoms, 576 k-points, 3,630-point k-mesh for the density of states, spin-polarised): 2.0 min on 16 vCPUs (Intel Xeon)."]}}